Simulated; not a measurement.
{"formula": "K2Ge(IO3)6", "space_group": "R-3", "property": "band gap", "method": {"name": "HSE06, without phonons or spin–orbit coupling, but for the values that name the coupling", "program": "dft"}, "notes": ["HSE06's band edges were sought on its k-mesh, at points where the ground state's bands lie at or near their edges, and where its own levels pointed to a narrower gap. So a place that symmetry doesn't fix is usually taken from those bands, and is only rough.", "The change that spin–orbit coupling makes to the gap is from HSE06 made self-consistent with it.", "Coordinates of k are in the reciprocal axes of the conventional cell."], "structure": {"cell": {"a": 11.167, "c": 11.394}, "sites": [["K", "6c", 0, 0, 0.3244], ["Ge", "3a", 0, 0, 0], ["I", "18f", 0.0208, 0.4104, 0.7742], ["O", "18f", 0.0532, 0.5716, 0.3611], ["O", "18f", 0.0641, 0.5362, 0.1205], ["O", "18f", 0.0794, 0.1556, 0.1013]], "relaxed_in": "r²SCAN", "starting_structure": "a measured one from the Crystallography Open Database"}, "values": {"band_gap_eV": 4.53, "gap_type": "indirect", "valence_top_at": "near k = (0.59, −0.3, 0.06)", "conduction_bottom_at": "zone-boundary point k = (0, 1, 0.5)", "least_direct_gap_eV": 4.7, "least_direct_gap_at": "zone-boundary point k = (0, 1, 0.5)", "band_gap_with_spin_orbit_eV": 4.48, "least_direct_gap_with_spin_orbit_eV": 4.64}, "ground_state": {"method": "r²SCAN", "program": "dft", "energy_above_hull_meV_per_atom": 0, "band_gap_eV": 3.66, "band_gap_with_spin_orbit_eV": 3.61, "magnetic_order": "none"}, "notes_on_the_results": {"on_the_method": {"known_error": "In our tests on crystals other than halides to which it gave 4 to 6 eV, HSE06 missed 14 measured band gaps by 0.4 eV on average, nearly always too narrow, and 28 edges of absorption by as much, either way."}}, "run_times": {"this_property": ["HSE06 single point with band energies, 2 runs (27 atoms, 3×3×3 k-mesh): 49 s (bands at 2 k-points) and 62 s (bands at 4 k-points) on 16 vCPUs (AMD EPYC).", "HSE06+SOC single point with band energies (27 atoms, 3×3×3 k-mesh, bands at 2 k-points): 4.8 min on 32 vCPUs (AMD EPYC).", "Together these used 3.0 vCPU-hours."]}}